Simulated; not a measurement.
{"formula": "MgO2", "space_group": "Pa-3", "property": "Raman spectrum", "method": {"name": "harmonic modes at Γ, from force constants, Born charges and Raman tensors by perturbation theory in r²SCAN, with Placzek's formula for a powder's areas at 532 nm and 300 K, off resonance", "program": "The DFT code, with our own scripts for the modes, their symmetries and their areas", "known_error": "In our tests on 40 insulators, half of 110 measured Raman lines were met within 1.4%, and nine in ten within 7%; the line of largest area was the one that is measured strongest in 8 of 10 crystals (whose spectra we took from memory), and no efficiency was set against a measured one."}, "notes": ["Strongest means of largest area. Widths aren't calculated, and a narrow line may stand taller.", "Only a few kinds of bond are examined in naming a mode's motion, so it may also stretch others.", "The remaining notes are on the crystal's structure and ground state.", "The gap in r²SCAN is typically 20 to 30% too narrow, by our tests."], "caution": "Some of these results are doubtful; see the notes after them.", "values": {"lines_allowed_by_symmetry": 5, "strongest_line_cm-1": 909, "strongest_line_percent_of_area": 43, "strongest_line_efficiency_1e-9_per_cm_per_sr": 190, "total_efficiency_1e-9_per_cm_per_sr": 450, "lines": [{"frequency_cm-1": 415, "symmetry": "Tg", "area_percent_of_strongest": 32, "kinetic_energy_and_motion": "O 100%; turns O₂ groups"}, {"frequency_cm-1": 436, "symmetry": "Eg", "area_percent_of_strongest": 5, "kinetic_energy_and_motion": "O 100%; turns O₂ groups"}, {"frequency_cm-1": 468, "symmetry": "Tg", "area_percent_of_strongest": 6, "kinetic_energy_and_motion": "O 100%; turns O₂ groups"}, {"frequency_cm-1": 903, "symmetry": "Tg", "area_percent_of_strongest": 89, "kinetic_energy_and_motion": "O 100%; stretches O–O"}, {"frequency_cm-1": 909, "symmetry": "Ag", "area_percent_of_strongest": 100, "kinetic_energy_and_motion": "O 100%; stretches O–O"}], "optical_modes_by_where_symmetry_allows_them": {"Raman": "Ag + Eg + 3Tg", "infrared": "5Tu", "neither Raman nor infrared": "2Au + 2Eu"}, "mean_electronic_permittivity": 2.85}, "structure": {"cell": {"a": 4.834}, "sites": [["Mg", "4a", 0, 0, 0], ["O", "8c", 0.4112, 0.4112, 0.4112]], "relaxed_in": "r²SCAN", "starting_structure": "a calculated one from the Materials Project"}, "ground_state": {"method": "r²SCAN", "program": "dft", "energy_above_hull_meV_per_atom": 121, "magnetic_order": "none"}, "notes_on_the_results": {"notes": ["The line at 903 cm⁻¹ is 89% as strong as the strongest, so a small error could make them change places.", "In the vibration at 909 cm⁻¹, with the largest move of an atom taken as 0.1 Å, the first-order changes of length include +0.20 Å for O–O (1.49 Å long) and −0.03 Å for Mg–O (2.08 Å long).", "A separate calculation of its harmonic spectrum, by frozen waves, found no imaginary mode at its own wavevectors."]}, "run_times": {"this_property": ["r²SCAN DFPT Γ-point phonons, permittivity and Born charges with their ground state (12 atoms, 5×5×5 k-mesh, further k-points of its own for the field's response): 13 s on 16 vCPUs (AMD EPYC).", "r²SCAN DFPT Raman tensors and χ⁽²⁾ with their ground state (12 atoms, 4×4×4 k-mesh, further k-points of its own for the field's response): 12 s on 16 vCPUs (AMD EPYC).", "Together these used 6.7 vCPU-minutes."]}}